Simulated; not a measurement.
{"material": "P6₃/mmc Be(0001) on I4/mcm Ni₂B(101)", "family": "joints between two conductors", "design": {"substrate": "Ni2B", "film": "Be", "fit": 1}, "method": "One abrupt interface between two stoichiometric slabs in vacuum, at 0 K, with the film strained to the substrate. Indices are on the axes of each space group's standard setting. Each crystal was relaxed beforehand in r²SCAN+rVV10 in VASP. The learned potential PET-MAD ranked its faces and endings, and with D3 chose the arrangement, and but for magnetic metals and some other magnets set the film's thinning and inner displacements and each slab's far face, which DFT holds as they are. r²SCAN+rVV10 in our DFT code (PAW, 480 eV, dipole correction) relaxed up to 6 Å on each side of the interface, and the same atoms of each slab alone, for up to three pairs of endings. The values are those of the pair with the highest work of separation less the cost of its two cuts, which is the potential's less what the bare slabs gain in DFT.", "check_against_measurements": {"summary": "The works were compared with published values for 30 pairs. The 6 pairs of solid elements, whose values rest on estimated surface energies, were 0.27 J/m² off (root mean square), but the 24 of a metal on a carbide, nitride or boride, mostly measured as liquid drops and then raised by 28% (the median by which the solid metals' calculated surface energies exceed their liquids' measured surface tensions), were 1.3 J/m² too high on average, and their differences hardly beat predicting none (1.15 against 1.26 J/m²). The work functions of 41 faces, nearly all of elements, were 0.31 eV off, and 0.11 eV too low on average. Works between other compounds, and the distance, are unchecked. About a fifth of the library was added after this comparison: most of its magnets, ordered alloys and semimetals, every crystal of over 24 atoms, and those with Pr, Nd or a noble gas.", "properties": {"work of separation": {"bar": "missed, with an error in a change of 1.18 J/m², against a bar of 0.45 and 1.44 for predicting no change", "least_change_taken_as_resolved": "1.45 J/m²"}, "contact potential": {"bar": "missed, with an error in a change of 0.41 eV, against a bar of 0.30 and 0.82 for predicting no change", "least_change_taken_as_resolved": "0.45 eV"}}}, "warnings": ["Nothing tests how far the two crystals would react in time, or whether this interface could be grown. Other faces, endings or oxygen contents can give very different values."], "substrate": {"formula": "Ni2B", "space_group": "I4/mcm", "lattice_lengths_A": [4.922, 4.922, 4.195], "face": "(101)", "cells_in_the_ending": 1, "outer_planes_before_relaxing": "NiB, Ni at 0.5 Å, NiB at 1.7 Å, Ni at 2.1 Å", "on_the_relaxed_bare_face": "each element's outermost atom lies at a depth of 0.0 Å for Ni and 0.3 Å for B", "bare_work_function_eV": 4.98}, "film": {"formula": "Be", "space_group": "P6_3/mmc", "lattice_lengths_A": [2.261, 2.261, 3.574], "face": "(0001)", "cells_in_the_ending": 1, "outer_planes_before_relaxing": "Be, Be at 1.8 Å", "note": "The lattice lengths are the unstrained crystal's, and the bare levels the strained film's.", "bare_work_function_eV": 5.39}, "fit": "14 cells of Be(0001) on 4 of Ni₂B(101), with [10-10] along [13-1], in 63.7 Å² and 168 atoms; the film is strained by +3.0% and −0.3% in the plane and +0.0% along its normal", "values": {"work_of_separation_J_per_m2": 4.24, "shortest_distance_across_A": 2.0, "contact_potential_eV": 0.41}, "standard_errors": {}, "definitions": {"work_of_separation_J_per_m2": "The energy to part the interface into two relaxed slabs, with the film still strained.", "shortest_distance_across_A": "The shortest distance between an atom of the substrate and one of the film.", "contact_potential_eV": "The film's work function less the substrate's, on the bare faces that join."}, "search": ["the learned potential PET-MAD, with D3's dispersion, relaxed 32 placings, and has a work of separation of 4.29 J/m² for this one", "Ni₂B ends, before relaxing and in one cell of its face, in NiB, Ni at 0.5 Å, NiB at 1.7 Å, Ni at 2.1 Å", "Be ends, before relaxing and in one cell of its face, in Be, Be at 1.8 Å"], "other_endings": [], "bonding": "shortest distance across 2.00 Å (Be–B, the film's atom first); contacts within 1.17 times their covalent radii and 0.7 Å of both atoms' shortest: Be–B 4.7 per nm² at 2.00–2.10 Å, Be–Ni 47.1 per nm² at 2.02–2.57 Å", "structure": {"cell_A": [[-1.899, 7.834, 0.0], [-8.128, 0.0, 0.0], [0.0, 0.0, 33.6]], "symbols": "Ni B Ni Ni B Ni Ni B Ni Ni B Ni Ni B Ni Ni B Ni Ni B Ni Ni B Ni Ni B Ni Ni B Ni Ni B Ni Ni B Ni Ni B Ni Ni B Ni Ni B Ni Ni B Ni Ni B Ni Ni B Ni Ni B Ni Ni B Ni Ni B Ni Ni B Ni Ni B Ni Ni B Ni Ni B Ni Ni B Ni Ni B Ni Ni B Ni Be Be Be Be Be Be Be Be Be Be Be Be Be Be Be Be Be Be Be Be Be Be Be Be Be Be Be Be Be Be Be Be Be Be Be Be Be Be Be Be Be Be Be Be Be Be Be Be Be Be Be Be Be Be Be Be Be Be Be Be Be Be Be Be Be Be Be Be Be Be Be Be Be Be Be Be Be Be Be Be Be Be Be Be", "substrate_atoms": 84, "positions_from_the_learned_potential_A": [[-5.06, 7.47, 6.54], [-5.14, 5.38, 6.78], [-3.07, 5.82, 6.93], [-4.19, 4.02, 8.01], [-6.23, 4.55, 8.27], [-5.19, 6.35, 8.6], [-3.19, 5.8, 9.65], [-2.17, 7.63, 9.89], [-5.28, 4.21, 10.15], [-5.29, 6.3, 11.23], [-3.26, 6.8, 11.49], [-3.31, 4.71, 11.75], [-5.37, 4.15, 12.82], [-4.34, 5.96, 13.1], [-2.31, 6.5, 13.35], [-3.36, 4.65, 14.4], [-5.45, 5.12, 14.68], [-4.42, 6.94, 14.98], [-2.38, 6.45, 16.22], [-6.53, 4.3, 16.17], [-4.43, 4.79, 16.46], [-2.07, 3.55, 6.54], [-2.16, 1.46, 6.78], [-8.22, 1.91, 6.93], [-1.21, 0.1, 8.01], [-3.25, 0.63, 8.27], [-2.21, 2.43, 8.6], [-8.34, 1.89, 9.65], [-7.32, 3.71, 9.89], [-2.3, 0.29, 10.15], [-2.31, 2.38, 11.23], [-8.4, 2.88, 11.49], [-0.33, 0.79, 11.75], [-2.38, 0.22, 12.84], [-1.37, 2.04, 13.12], [-7.45, 2.56, 13.35], [-0.39, 0.73, 14.41], [-2.49, 1.24, 14.69], [-1.46, 3.03, 14.98], [-7.47, 2.48, 16.07], [-3.56, 0.42, 16.14], [-1.49, 0.95, 16.46], [-9.12, 7.47, 6.54], [-9.21, 5.38, 6.78], [-7.13, 5.82, 6.93], [-8.25, 4.02, 8.01], [-2.17, 4.55, 8.27], [-9.26, 6.35, 8.6], [-7.26, 5.8, 9.65], [-6.23, 7.63, 9.89], [-1.21, 4.21, 10.15], [-9.35, 6.3, 11.23], [-7.32, 6.8, 11.49], [-7.37, 4.71, 11.75], [-1.3, 4.14, 12.83], [-8.41, 5.98, 13.09], [-6.36, 6.47, 13.35], [-7.45, 4.64, 14.37], [-1.4, 5.18, 14.65], [-8.45, 6.95, 14.97], [-6.43, 6.28, 16.26], [-2.48, 4.31, 16.35], [-8.61, 4.8, 16.4], [-6.14, 3.55, 6.54], [-6.23, 1.46, 6.78], [-4.15, 1.91, 6.93], [-5.27, 0.1, 8.01], [-7.31, 0.63, 8.27], [-6.27, 2.43, 8.6], [-4.27, 1.89, 9.65], [-3.25, 3.71, 9.89], [-6.36, 0.29, 10.15], [-6.37, 2.38, 11.23], [-4.34, 2.88, 11.49], [-4.39, 0.79, 11.75], [-6.45, 0.22, 12.83], [-5.42, 2.07, 13.07], [-3.38, 2.58, 13.34], [-4.48, 0.73, 14.34], [-6.53, 1.21, 14.68], [-5.43, 3.02, 14.94], [-3.48, 2.44, 16.29], [-7.59, 0.4, 16.36], [-5.53, 0.84, 16.43], [-4.35, 6.13, 27.06], [-4.65, 7.42, 25.24], [-4.35, 6.13, 23.45], [-4.64, 7.42, 21.65], [-4.34, 6.16, 19.88], [-4.5, 7.09, 17.45], [-2.78, 4.45, 27.06], [-3.08, 5.74, 25.24], [-2.78, 4.45, 23.45], [-3.08, 5.73, 21.68], [-2.75, 4.44, 19.92], [-3.04, 5.6, 18.11], [-1.21, 2.77, 27.06], [-1.51, 4.06, 25.24], [-1.21, 2.77, 23.45], [-1.5, 4.06, 21.68], [-1.2, 2.77, 19.9], [-1.44, 4.01, 18.15], [-3.4, 2.21, 27.06], [-3.7, 3.5, 25.24], [-3.4, 2.21, 23.45], [-3.7, 3.5, 21.69], [-3.41, 2.21, 19.93], [-3.63, 3.54, 18.15], [-1.83, 0.53, 27.06], [-2.13, 1.82, 25.24], [-1.83, 0.54, 23.45], [-2.13, 1.82, 21.69], [-1.82, 0.53, 19.92], [-2.2, 1.86, 18.19], [-2.16, 6.69, 27.06], [-0.56, 0.14, 25.24], [-2.16, 6.69, 23.45], [-0.56, 0.14, 21.69], [-2.15, 6.65, 19.9], [-2.45, 7.83, 18.13], [-8.72, 5.01, 27.06], [-9.02, 6.3, 25.24], [-8.72, 5.01, 23.45], [-9.02, 6.3, 21.67], [-8.7, 5.02, 19.92], [-8.94, 6.37, 17.91], [-7.15, 3.33, 27.06], [-7.45, 4.62, 25.24], [-7.15, 3.33, 23.45], [-7.44, 4.62, 21.68], [-7.15, 3.31, 19.85], [-7.4, 4.71, 18.09], [-7.77, 1.09, 27.06], [-8.07, 2.38, 25.24], [-7.77, 1.1, 23.45], [-8.07, 2.38, 21.67], [-7.78, 1.07, 19.91], [-8.25, 2.19, 18.06], [-8.1, 7.25, 27.06], [-6.5, 0.7, 25.24], [-8.1, 7.25, 23.45], [-6.5, 0.7, 21.69], [-8.11, 7.25, 19.89], [-6.56, 0.78, 18.2], [-6.53, 5.57, 27.06], [-6.83, 6.86, 25.24], [-6.53, 5.57, 23.45], [-6.83, 6.86, 21.68], [-6.53, 5.59, 19.91], [-6.82, 7.04, 18.17], [-4.96, 3.89, 27.06], [-5.26, 5.18, 25.24], [-4.96, 3.89, 23.45], [-5.26, 5.18, 21.69], [-4.97, 3.89, 19.89], [-5.36, 5.23, 18.21], [-5.58, 1.65, 27.06], [-5.88, 2.94, 25.24], [-5.58, 1.65, 23.45], [-5.89, 2.95, 21.65], [-5.58, 1.67, 19.92], [-5.69, 2.94, 17.46], [-5.91, 7.81, 27.06], [-4.31, 1.26, 25.24], [-5.91, 7.81, 23.45], [-4.32, 1.27, 21.69], [-3.99, 0.03, 19.92], [-4.26, 1.34, 18.11]], "relaxed_positions_A": [[-5.06, 7.47, 6.54], [-5.14, 5.38, 6.78], [-3.07, 5.82, 6.93], [-4.19, 4.02, 8.01], [-6.23, 4.55, 8.27], [-5.19, 6.35, 8.6], [-3.19, 5.8, 9.65], [-2.17, 7.63, 9.89], [-5.28, 4.21, 10.15], [-5.29, 6.3, 11.23], [-3.26, 6.8, 11.49], [-3.31, 4.71, 11.75], [-5.37, 4.15, 12.82], [-4.34, 5.97, 13.1], [-2.31, 6.5, 13.35], [-3.36, 4.65, 14.4], [-5.43, 5.14, 14.67], [-4.41, 6.96, 14.98], [-2.37, 6.45, 16.2], [-6.53, 4.31, 16.2], [-4.43, 4.81, 16.46], [-2.07, 3.55, 6.54], [-2.16, 1.46, 6.78], [-8.22, 1.91, 6.93], [-1.21, 0.1, 8.01], [-3.25, 0.63, 8.27], [-2.21, 2.43, 8.6], [-8.34, 1.89, 9.65], [-7.32, 3.71, 9.89], [-2.3, 0.29, 10.15], [-2.31, 2.38, 11.23], [-8.4, 2.88, 11.49], [-0.33, 0.79, 11.75], [-2.39, 0.23, 12.83], [-1.36, 2.05, 13.11], [-7.45, 2.56, 13.36], [-0.39, 0.73, 14.42], [-2.47, 1.25, 14.68], [-1.45, 3.04, 14.97], [-7.47, 2.5, 16.11], [-3.57, 0.43, 16.18], [-1.49, 0.95, 16.48], [-9.12, 7.47, 6.54], [-9.21, 5.38, 6.78], [-7.13, 5.82, 6.93], [-8.25, 4.02, 8.01], [-2.17, 4.55, 8.27], [-9.26, 6.35, 8.6], [-7.26, 5.8, 9.65], [-6.23, 7.63, 9.89], [-1.21, 4.21, 10.15], [-9.35, 6.3, 11.23], [-7.32, 6.8, 11.49], [-7.37, 4.71, 11.75], [-1.3, 4.14, 12.82], [-8.41, 5.98, 13.09], [-6.37, 6.48, 13.35], [-7.44, 4.64, 14.37], [-1.38, 5.18, 14.63], [-8.45, 6.96, 14.97], [-6.43, 6.3, 16.25], [-2.48, 4.32, 16.34], [-8.61, 4.8, 16.4], [-6.14, 3.55, 6.54], [-6.23, 1.46, 6.78], [-4.15, 1.91, 6.93], [-5.27, 0.1, 8.01], [-7.31, 0.63, 8.27], [-6.27, 2.43, 8.6], [-4.27, 1.89, 9.65], [-3.25, 3.71, 9.89], [-6.36, 0.29, 10.15], [-6.37, 2.38, 11.23], [-4.34, 2.88, 11.49], [-4.39, 0.79, 11.75], [-6.45, 0.23, 12.82], [-5.42, 2.07, 13.08], [-3.39, 2.57, 13.35], [-4.47, 0.73, 14.36], [-6.52, 1.23, 14.67], [-5.42, 3.04, 14.95], [-3.47, 2.45, 16.26], [-7.6, 0.4, 16.38], [-5.55, 0.85, 16.45], [-4.33, 6.13, 27.09], [-4.63, 7.42, 25.27], [-4.33, 6.14, 23.48], [-4.62, 7.43, 21.68], [-4.32, 6.16, 19.87], [-4.48, 7.06, 17.43], [-2.77, 4.46, 27.09], [-3.07, 5.74, 25.27], [-2.77, 4.46, 23.48], [-3.06, 5.74, 21.7], [-2.76, 4.44, 19.93], [-3.01, 5.6, 18.11], [-1.2, 2.78, 27.09], [-1.5, 4.07, 25.27], [-1.2, 2.78, 23.48], [-1.48, 4.07, 21.7], [-1.19, 2.77, 19.91], [-1.44, 4.01, 18.14], [-3.39, 2.22, 27.09], [-3.68, 3.51, 25.27], [-3.38, 2.22, 23.48], [-3.68, 3.51, 21.71], [-3.39, 2.22, 19.95], [-3.62, 3.55, 18.15], [-1.82, 0.54, 27.09], [-2.12, 1.83, 25.27], [-1.82, 0.54, 23.48], [-2.11, 1.82, 21.71], [-1.8, 0.53, 19.93], [-2.21, 1.84, 18.21], [-2.15, 6.69, 27.09], [-0.55, 0.15, 25.27], [-2.15, 6.7, 23.48], [-0.54, 0.14, 21.71], [-2.14, 6.65, 19.91], [-2.45, 7.83, 18.14], [-8.71, 5.01, 27.09], [-9.01, 6.3, 25.27], [-8.71, 5.02, 23.48], [-8.99, 6.3, 21.69], [-8.7, 5.03, 19.91], [-8.91, 6.42, 17.86], [-7.14, 3.34, 27.09], [-7.44, 4.63, 25.27], [-7.14, 3.34, 23.48], [-7.43, 4.63, 21.7], [-7.13, 3.31, 19.83], [-7.4, 4.71, 18.09], [-7.76, 1.1, 27.09], [-8.06, 2.39, 25.27], [-7.76, 1.1, 23.48], [-8.05, 2.39, 21.7], [-7.77, 1.08, 19.93], [-8.26, 2.18, 18.08], [-8.09, 7.25, 27.09], [-6.49, 0.71, 25.27], [-8.09, 7.25, 23.48], [-6.48, 0.71, 21.71], [-8.09, 7.26, 19.9], [-6.57, 0.8, 18.22], [-6.52, 5.57, 27.09], [-6.82, 6.86, 25.27], [-6.52, 5.58, 23.48], [-6.81, 6.88, 21.71], [-6.52, 5.61, 19.93], [-6.79, 7.06, 18.19], [-4.95, 3.9, 27.09], [-5.25, 5.18, 25.27], [-4.95, 3.9, 23.48], [-5.24, 5.18, 21.7], [-4.96, 3.89, 19.9], [-5.37, 5.21, 18.22], [-5.57, 1.66, 27.09], [-5.87, 2.95, 25.27], [-5.57, 1.66, 23.48], [-5.88, 2.96, 21.67], [-5.57, 1.66, 19.94], [-5.69, 2.97, 17.5], [-5.9, 7.81, 27.09], [-4.3, 1.27, 25.27], [-5.9, 7.81, 23.48], [-4.3, 1.28, 21.72], [-3.97, 0.04, 19.93], [-4.27, 1.36, 18.12]], "largest_force_eV_per_A": 0.025}, "run_times": ["structure search with the learned potential PET-MAD and D3 (168 atoms): 209 s on 16 vCPUs (Intel Xeon).", "r²SCAN+rVV10 relaxation of a slab in our DFT code, 3 runs (84 to 168 atoms): 48 to 275 s each on 16 vCPUs (Intel Xeon).", "r²SCAN+rVV10 single point of a slab in our DFT code, 3 runs (84 to 168 atoms): 37 to 330 s each on 16 vCPUs (Intel Xeon)."]}